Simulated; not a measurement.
{"formula": "YFe3CoB", "space_group": "P6/mmm", "property": "electric field gradients and quadrupole couplings", "method": {"name": "r²SCAN", "program": "dft", "known_error": "In our tests on 74 crystals, none a known magnet or with a U, 83 quadrupole couplings lay typically 10% from the measured ones, but small ones can be far off, and in four salts with nearly degenerate d orbitals Fe's Mössbauer splittings were mostly 1.6 to 3 times too large."}, "notes": ["The gradients are for atoms at rest. Vzz is the tensor's principal value of largest size. A coupling is the size of eQVzz/h, for the isotope's tabulated quadrupole moment Q (Stone, IAEA, INDC(NDS)-0833, 2021). A site's number counts its element's sites in the structure's order.", "The gradients are those of the magnetic state, whose order, uneven filling of the orbitals or slight distortion can give a site a gradient or an asymmetry that the structure's symmetry forbids. Where it makes a site's atoms differ, the largest is given. An NQR line leaves out the hyperfine field of that order, which would split it.", "The remaining notes are on the crystal's structure and ground state.", "r²SCAN puts the magnetic metals Cr, Fe and Co too low in energy beside many of their compounds, so one that has been made can seem unstable, most of all where that element is among its competing phases.", "r²SCAN can give a metal moments that are too large, or that the real one lacks, and can choose the wrong order."], "caution": "Some of these results are doubtful; see the notes after them.", "values": {"sites": {"Y1": {"Vzz_1e21_V_per_m2": 6.97, "asymmetry": 0.0}, "Y2": {"Vzz_1e21_V_per_m2": 7.27, "asymmetry": 0.0}, "Fe": {"Vzz_1e21_V_per_m2": -5.66, "asymmetry": 0.8}, "Co": {"Vzz_1e21_V_per_m2": -9.33, "asymmetry": 0.0, "isotope": "59Co", "quadrupole_coupling_size_MHz": 94.7, "highest_NQR_line_MHz": 20.3}, "B": {"Vzz_1e21_V_per_m2": -0.29, "asymmetry": 0.0, "Vzz_axis": "along c", "isotope": "11B", "quadrupole_coupling_size_MHz": 0.282, "highest_NQR_line_MHz": 0.141}}}, "structure": {"cell": {"a": 5.095, "c": 7.022}, "sites": [["Y", "1a", 0, 0, 0], ["Y", "1b", 0, 0, 0.5], ["Fe", "6i", 0.5, 0, 0.2824], ["Co", "2c", "1/3", "2/3", 0], ["B", "2d", "1/3", "2/3", 0.5]], "relaxed_in": "r²SCAN", "starting_structure": "a calculated one from the Open Quantum Materials Database"}, "ground_state": {"method": "r²SCAN", "program": "dft", "energy_above_hull_meV_per_atom": 81, "magnetic_order": "antiferromagnetic"}, "notes_on_the_results": {"notes": ["By Löwdin's projections, B's p orbital along the axis of Vzz holds 1.02 electrons, and the two across it 0.98 each on average. These counts move charge from anions to cations, so they compare only between sites with like neighbours, and to about 0.03 electron. In our tests an imbalance of under 0.2 electron followed the gradient poorly.", "At Y1, Y2, Fe and Co, a coarser mesh of k-points may change the gradient by up to a quarter, or by 0.04 × 10²¹ V/m² where it is small."]}, "run_times": {"this_property": ["r²SCAN single point with electric field gradients, 2 runs (24 atoms, spin-polarised): 29 s (400 k-points) and 31 s (845 k-points) on 16 vCPUs (AMD EPYC).", "r²SCAN single point (24 atoms, 400 k-points, spin-polarised): 53 s on 16 vCPUs (Intel Xeon).", "Together these used 30 vCPU-minutes."]}}